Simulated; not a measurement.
{"formula": "BaSbO2Cl", "space_group": "Cmcm", "property": "orbital make-up of the electronic states", "method": {"name": "r²SCAN, with Löwdin's projections of the states", "program": "our DFT code", "known_error": "In our tests on 61 crystals, our DFT code and VASP agreed within 0.05 eV on a centre and 1 point on a share nine times in ten, but another choice of orbitals often changes a share by 10 to 60% of itself, and typically moves a centre by 0.1 eV, or by 0.3 for an early metal's d and 0.7 for a metal's p."}, "notes": ["Our DFT code projects the states on free atoms' orbitals, made orthogonal by Löwdin's method, and our own script averages over energy, so counts and shares are approximate.", "A shell's centre is the mean energy of the middle 80% of its filled states, over all its element's atoms, and its marks are the means around their 10% and 90% points. Its count includes its share of the bonds, so a formally empty shell has one too.", "What a shell has below the lowest energy that is counted, as in the 2s bands of N, O and F, is left out, so its count can be short.", "Energies are from the valence-band top, and states are counted down to −12 eV, or −17 for Ba 5p and Sb 5s. A shell may have gaps between its marks, so its centre is a mean and needn't be a level. Weight in a distant band can pull a mark far out, and the centre too.", "The shares of the highest filled and the lowest empty state are means over any states that are degenerate with them. Those within 0.3 eV can differ, since a flatter band nearby can outweigh that state.", "The rest of the states lies in shells that aren't named, such as most elements' outer s, or in no orbital, as between the atoms. Most metals' empty p shells aren't projected on, so their neighbours' counts and shares take in part of that weight.", "The empty d shell of Ba is projected on for the shares, and not for the counts.", "The d shell of Ba is wide enough to take in part of the neighbours' states, so its weight in the filled states can be too high.", "These states are calculated without spin–orbit coupling, which would split Ba 5p and Sb 5p.", "The remaining notes are on the crystal's structure and ground state.", "The gap in r²SCAN is typically 20 to 30% too narrow, by our tests."], "structure": {"cell": {"a": 5.88, "b": 12.924, "c": 5.544}, "sites": [["Ba", "4c", 0, 0.1278, 0.25], ["Sb", "4c", 0, 0.4311, 0.25], ["O", "8e", 0.2837, 0, 0], ["Cl", "4c", 0, 0.7518, 0.25]], "relaxed_in": "r²SCAN", "starting_structure": "a measured one from the Crystallography Open Database"}, "values": {"filled_shells": {"Ba 5p": {"electrons_per_atom": 5.9, "centre_eV": -11.48, "lower_mark_eV": -11.6, "upper_mark_eV": -10.8}, "Sb 5s": {"electrons_per_atom": 1.5, "centre_eV": -6.48, "lower_mark_eV": -9.4, "upper_mark_eV": -0.6}, "Sb 5p": {"electrons_per_atom": 1.6, "centre_eV": -3.47, "lower_mark_eV": -5.3, "upper_mark_eV": -0.5}, "O 2p": {"electrons_per_atom": 5.1, "centre_eV": -3.0, "lower_mark_eV": -6.3, "upper_mark_eV": -1.4}, "Cl 3p": {"electrons_per_atom": 5.8, "centre_eV": -2.67, "lower_mark_eV": -3.4, "upper_mark_eV": -2.0}}, "shares_within_0.3_eV_of_the_valence_band_top_percent": {"O 2p": 47, "Sb 5p": 21, "Sb 5s": 19, "Cl 3p": 5, "Ba 5d": 4, "the rest": 4}, "shares_within_0.3_eV_of_the_conduction_band_bottom_percent": {"Sb 5p": 59, "Ba 5d": 8, "Cl 3p": 3, "O 2p": 2, "the rest": 27}, "shares_of_the_highest_filled_state_percent": {"O 2p": 50, "Sb 5p": 19, "Sb 5s": 18, "Cl 3p": 6, "Ba 5d": 4, "the rest": 4}, "shares_of_the_lowest_empty_state_percent": {"Sb 5p": 59, "Ba 5d": 6, "Cl 3p": 3, "the rest": 32}}, "ground_state": {"method": "r²SCAN", "program": "our DFT code", "energy_above_hull_meV_per_atom": 0, "magnetic_order": "none"}, "notes_on_the_results": {"notes": ["The highest energy at which Ba 5p holds most of the states is −11.26 eV, and the next band begins 1.70 eV above that."]}, "run_times": {"this_property": ["Our DFT code, r²SCAN single point with density of states, 2 runs (10 atoms, 5×5×5 k-mesh, 1,210-point k-mesh for the density of states): 17 s each on 16 vCPUs (AMD EPYC).", "Of these, the runs added for the analysis of the shells (methods run: r²SCAN) used 4.5 vCPU-minutes.", "Of these, the runs added for the analysis of the band edges (methods run: r²SCAN) used 4.5 vCPU-minutes.", "A calculation may also rest on runs that weren't added for it."]}}